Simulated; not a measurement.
{"material": "amorphous SiO₂/largely crystalline HfO₂ with an oxide layer of 75% Al and 25% La", "family": "dipole layers between amorphous silica and largely crystalline hafnia", "design": {"dopant": "Al", "codopant": "La", "share": 25}, "added_cations_1e14_per_cm2": {"Al": 5.44, "La": 1.81}, "method": "Learned potentials made this structure. NEP89 quenched the two films, and PET-MAD relaxed them, and then, with every mass set to 25 u, melted the middle of the stack at 5000 K, held it at 3200 K for 4.5 ps, cooled it to 1400 K in 9 ps and then to 100 K, and relaxed it. r²SCAN at 500 eV (PAW, Γ point, dipole correction) then relaxed it for up to 12 steps, towards 0.12 eV/Å. Atoms tagged 0 stayed where the potentials put them, and those tagged 2 moved as one body. The undoped stacks' and crystalline oxides' values were calculated beforehand in the DFT code, with the same PAW files. A threshold shift is the vacuum step of a blank, which is the same stack with a layer of HfO₂, less this stack's.", "check_against_measurements": "This method missed its check: for six elements, differences between mean shifts were 0.32 V off, where 0.25 was allowed and predicting no change gives 0.44. That supports a large change's direction, and not its size. The other quantities are unchecked. Measured with Al alone, in other stacks: +40 mV for each 10¹⁴/cm² (Suarez-Segovia et al., IEEE Electron Device Letters), and +0.12 V for 0.56 nm of its oxide (Zheng et al., IEEE Transactions on Electron Devices, 2022).", "limits": "There is no silicon channel, gate metal or fixed charge, and the layer was put at the interface by hand. The potentials have no explicit long-range electrostatics. PET-MAD's energies favour large dipoles more than r²SCAN's do, so it probably exaggerates differences between layers. The slab's free faces can set its gap. The melt's height is fixed by an assumed volume for each oxide, which the added thickness mostly repeats.", "note": "This is one small glass. Its step scatters from glass to glass by 0.6 to 1.2 V, depending on the layer, so only the mean of many is a prediction. A state's shares are as the DFT code divides it among the atoms, and another division would give other shares.", "zero_of_the_shifts": "The blank only adds HfO₂ to HfO₂, which should shift nothing, yet its vacuum step lies 0.26 ± 0.05 V from that of the stack with no layer, for an unknown cause. So the zero of these shifts is unsure by about that much, and those from the blank were mostly more negative than the measured ones. This layer's mean shift is negative from the blank and positive from the stack with no layer, so the calculation doesn't show which way it moves a threshold.", "threshold_shift_of_all_cells_V": {"mean": -0.22, "standard_error": 0.081, "cells": 126, "mean_from_the_stack_with_no_layer": 0.052}, "r2SCAN": {"vacuum_step_hafnia_less_silica_eV": -1.051, "slab_gap_eV": 4.455, "highest_filled_state_shares": {"O": 0.94, "Si": 0.01, "Hf": 0.01, "La": 0.03, "Al": 0.01}, "lowest_empty_state_shares": {"O": 0.39, "Si": 0.0, "Hf": 0.61, "La": 0.0, "Al": 0.0}, "threshold_shift_V": -0.338, "largest_force_left_eV_per_angstrom": 0.074, "dopants": {"Al": {"effective_coordination_number": 4.14, "oxygen_bond_angstrom": 1.793, "share_of_its_oxygens_on_Si": 0.33, "share_of_its_oxygens_on_Hf": 0.62}, "La": {"effective_coordination_number": 5.42, "oxygen_bond_angstrom": 2.388, "share_of_its_oxygens_on_Si": 0.27, "share_of_its_oxygens_on_Hf": 0.55}}, "Si_O_Si_bridges": 43, "oxygens_on_one_Si": 10, "O_O_bonds": 0}, "structure_from_the_learned_potentials": {"cell_angstrom": [10.5, 10.5, 29.0], "elements": "O O O Si O O Si Si O O O O O O Si O O Si Si O O O Si O O Si Si Si Si O O O Si Si O O O O O O O O O Si O Si O O O O O O Si Si Si O Si O Si O Si O O Si O Si Si O O O O O O O Hf O O O Hf O O O Hf O O O O Hf Hf Hf O Hf Hf Hf O Hf Hf O Hf O Hf Hf O O O Hf Hf O O O O O Hf O O O Hf O O O Hf Hf O Hf O Hf Hf O O O O O O O O O Hf O O O O O O O O La O O O O O La Al Al O Al Al O O Al Al O O O", "tags": "00101011101100111000011000001111010101111000110011001100011111110000110021212221121112122211212111211121221221111212221222212111111222112222121211111111111111111111", "positions_angstrom": [[1.993, 1.491, 8.981], [4.124, 2.274, 7.584], [5.844, 8.878, 10.004], [9.264, 4.665, 6.06], [6.627, 7.964, 12.315], [5.684, 2.677, 5.553], [6.035, 10.145, 9.016], [2.896, 3.317, 11.249], [0.253, 10.32, 11.365], [8.797, 4.752, 7.615], [1.738, 1.325, 18.952], [0.88, 5.629, 9.738], [2.145, 7.383, 8.044], [10.11, 0.345, 8.737], [6.232, 5.071, 10.568], [9.897, 8.0, 12.751], [3.557, 3.56, 9.779], [0.971, 0.713, 7.974], [4.201, 2.12, 5.978], [4.209, 0.537, 5.616], [8.827, 8.846, 6.07], [3.883, 2.148, 11.829], [9.559, 0.071, 10.242], [0.707, 1.694, 6.691], [6.186, 9.282, 6.049], [2.077, 8.446, 6.812], [9.853, 7.606, 6.38], [4.667, 9.713, 6.437], [5.449, 1.99, 11.245], [4.038, 8.279, 12.024], [7.611, 5.42, 11.399], [6.616, 4.773, 9.024], [0.854, 7.152, 9.009], [8.738, 4.287, 11.432], [7.365, 2.613, 7.684], [5.844, 3.574, 11.117], [4.688, 10.034, 8.026], [5.727, 1.035, 9.925], [2.55, 4.843, 11.879], [0.87, 8.018, 10.363], [4.038, 10.073, 13.962], [10.065, 7.369, 8.006], [2.804, 2.816, 5.406], [7.881, 3.848, 8.601], [8.971, 9.048, 10.434], [8.077, 1.591, 12.372], [1.689, 9.894, 7.416], [1.978, 3.761, 7.682], [10.172, 4.955, 12.052], [5.254, 6.333, 10.713], [3.549, 8.567, 6.136], [7.71, 10.076, 8.073], [3.404, 8.645, 13.493], [1.066, 4.786, 11.099], [2.926, 2.761, 8.551], [8.186, 3.61, 5.387], [1.425, 3.113, 6.297], [8.522, 1.142, 10.869], [1.798, 3.346, 15.552], [8.715, 0.806, 13.604], [5.446, 7.889, 11.272], [8.463, 3.157, 12.537], [6.441, 1.392, 12.407], [10.303, 8.707, 11.388], [9.304, 6.249, 5.643], [7.235, 2.443, 6.061], [7.643, 9.903, 6.462], [7.726, 0.898, 5.771], [8.821, 3.638, 9.938], [1.267, 3.14, 10.94], [0.268, 4.088, 5.726], [0.856, 7.983, 5.828], [8.364, 4.831, 23.561], [9.592, 8.255, 20.049], [1.82, 3.078, 23.185], [6.778, 2.926, 18.221], [8.362, 1.332, 23.556], [0.348, 10.08, 21.799], [9.735, 8.329, 22.086], [9.215, 1.36, 19.84], [4.137, 1.328, 19.955], [0.346, 3.081, 21.797], [6.902, 1.368, 16.896], [3.794, 7.591, 14.723], [7.038, 4.913, 19.88], [3.071, 10.086, 21.601], [4.181, 8.418, 19.899], [1.821, 10.08, 23.187], [1.821, 6.578, 23.18], [7.071, 6.579, 23.188], [8.581, 5.278, 14.902], [3.039, 3.004, 19.413], [4.487, 8.331, 22.083], [3.051, 10.104, 19.375], [3.115, 8.331, 23.553], [8.509, 9.892, 19.492], [8.333, 6.607, 19.43], [4.535, 6.522, 18.036], [7.067, 3.079, 23.185], [1.153, 8.218, 16.2], [8.262, 3.264, 19.542], [2.341, 6.652, 15.692], [0.672, 1.33, 23.613], [6.825, 7.501, 15.62], [3.115, 4.829, 23.551], [9.734, 1.33, 22.085], [0.104, 1.457, 17.684], [5.924, 8.333, 23.613], [5.597, 3.078, 21.795], [5.397, 2.149, 15.731], [7.206, 8.243, 19.3], [6.976, 0.084, 18.372], [5.693, 4.817, 18.335], [3.073, 6.581, 21.597], [8.752, 1.278, 16.34], [5.599, 6.581, 21.798], [4.482, 1.329, 22.085], [0.674, 4.832, 23.611], [1.995, 6.11, 17.619], [8.322, 10.08, 21.602], [7.07, 10.08, 23.185], [9.733, 4.83, 22.086], [8.365, 8.33, 23.559], [3.057, 6.631, 19.377], [0.674, 8.327, 23.612], [0.402, 4.9, 18.28], [4.111, 0.542, 15.638], [1.767, 4.656, 19.658], [4.109, 3.463, 17.768], [9.585, 4.875, 19.941], [1.341, 3.347, 17.129], [8.321, 6.58, 21.603], [0.349, 6.579, 21.791], [5.922, 4.829, 23.61], [3.007, 2.273, 15.331], [0.704, 6.382, 14.508], [4.486, 4.829, 22.081], [5.921, 1.329, 23.612], [3.068, 3.075, 21.598], [3.113, 1.331, 23.561], [4.283, 4.796, 19.95], [8.319, 3.083, 21.601], [9.606, 3.259, 18.033], [5.601, 10.081, 21.792], [0.711, 1.033, 15.857], [5.773, 8.471, 17.516], [1.809, 8.73, 13.502], [6.039, 10.26, 15.868], [0.58, 3.632, 14.554], [10.054, 9.919, 18.071], [2.913, 4.633, 15.443], [7.38, 8.998, 14.051], [4.398, 3.621, 15.983], [10.103, 5.039, 14.163], [1.817, 8.423, 18.996], [0.429, 8.312, 17.848], [7.232, 5.814, 15.874], [7.378, 5.952, 17.677], [3.775, 10.182, 17.455], [0.334, 8.221, 14.328], [9.734, 0.521, 15.054], [5.75, 4.78, 16.124], [9.589, 9.291, 14.978], [9.978, 6.74, 18.054]]}, "structure_after_r2SCAN": {"cell_angstrom": [10.5, 10.5, 29.0], "elements": "O O O Si O O Si Si O O O O O O Si O O Si Si O O O Si O O Si Si Si Si O O O Si Si O O O O O O O O O Si O Si O O O O O O Si Si Si O Si O Si O Si O O Si O Si Si O O O O O O O Hf O O O Hf O O O Hf O O O O Hf Hf Hf O Hf Hf Hf O Hf Hf O Hf O Hf Hf O O O Hf Hf O O O O O Hf O O O Hf O O O Hf Hf O Hf O Hf Hf O O O O O O O O O Hf O O O O O O O O La O O O O O La Al Al O Al Al O O Al Al O O O", "tags": "00101011101100111000011000001111010101111000110011001100011111110000110021212221121112122211212111211121221221111212221222212111111222112222121211111111111111111111", "positions_angstrom": [[1.993, 1.491, 8.981], [4.124, 2.274, 7.584], [5.966, 8.78, 9.846], [9.264, 4.665, 6.06], [6.521, 7.881, 12.221], [5.684, 2.677, 5.553], [6.072, 10.124, 8.974], [2.934, 3.3, 11.232], [0.338, 10.359, 11.334], [8.797, 4.752, 7.615], [2.178, 1.306, 18.634], [0.886, 5.625, 9.693], [2.145, 7.383, 8.044], [10.11, 0.345, 8.737], [6.235, 5.04, 10.539], [10.021, 7.972, 12.714], [3.591, 3.546, 9.765], [0.971, 0.713, 7.974], [4.201, 2.12, 5.978], [4.209, 0.537, 5.616], [8.827, 8.846, 6.07], [3.922, 2.138, 11.816], [9.603, 0.089, 10.253], [0.707, 1.694, 6.691], [6.186, 9.282, 6.049], [2.077, 8.446, 6.812], [9.853, 7.606, 6.38], [4.667, 9.713, 6.437], [5.49, 1.955, 11.234], [3.993, 8.334, 11.655], [7.607, 5.421, 11.376], [6.616, 4.761, 8.995], [0.854, 7.152, 9.009], [8.752, 4.308, 11.42], [7.365, 2.613, 7.684], [5.887, 3.536, 11.09], [4.688, 10.034, 8.026], [5.758, 0.975, 9.933], [2.581, 4.839, 11.82], [0.936, 8.036, 10.333], [4.227, 10.107, 13.603], [10.065, 7.369, 8.006], [2.804, 2.816, 5.406], [7.881, 3.848, 8.601], [9.034, 9.068, 10.506], [8.136, 1.611, 12.335], [1.689, 9.894, 7.416], [1.978, 3.761, 7.682], [10.229, 4.951, 11.974], [5.22, 6.268, 10.606], [3.549, 8.567, 6.136], [7.71, 10.076, 8.073], [3.52, 8.706, 13.172], [1.11, 4.764, 11.028], [2.926, 2.761, 8.551], [8.186, 3.61, 5.387], [1.425, 3.113, 6.297], [8.56, 1.171, 10.823], [2.175, 3.288, 15.241], [8.873, 0.791, 13.483], [5.436, 7.84, 11.088], [8.501, 3.172, 12.517], [6.509, 1.386, 12.39], [10.433, 8.742, 11.387], [9.304, 6.249, 5.643], [7.235, 2.443, 6.061], [7.643, 9.903, 6.462], [7.726, 0.898, 5.771], [8.833, 3.653, 9.929], [1.304, 3.12, 10.899], [0.268, 4.088, 5.726], [0.856, 7.983, 5.828], [8.849, 4.827, 23.182], [10.075, 8.257, 19.652], [2.305, 3.074, 22.806], [7.198, 2.918, 17.874], [8.847, 1.328, 23.178], [0.834, 10.075, 21.42], [10.22, 8.324, 21.707], [9.68, 1.366, 19.443], [4.605, 1.322, 19.58], [0.832, 3.076, 21.419], [7.273, 1.356, 16.575], [4.01, 7.618, 14.321], [7.484, 4.907, 19.522], [3.557, 10.082, 21.223], [4.656, 8.419, 19.519], [2.306, 10.075, 22.808], [2.306, 6.574, 22.802], [7.557, 6.575, 22.81], [8.887, 5.227, 14.623], [3.469, 2.98, 19.057], [4.972, 8.327, 21.704], [3.499, 10.103, 19.019], [3.6, 8.327, 23.174], [8.947, 9.892, 19.125], [8.768, 6.592, 19.06], [4.962, 6.512, 17.669], [7.553, 3.074, 22.806], [1.514, 8.182, 15.93], [8.694, 3.268, 19.174], [2.699, 6.604, 15.38], [1.157, 1.326, 23.234], [7.13, 7.468, 15.282], [3.6, 4.824, 23.172], [10.22, 1.325, 21.707], [0.514, 1.476, 17.39], [6.409, 8.329, 23.234], [6.082, 3.074, 21.416], [5.796, 2.139, 15.377], [7.669, 8.24, 18.972], [7.374, 0.082, 18.054], [6.112, 4.794, 17.982], [3.558, 6.577, 21.218], [9.14, 1.326, 16.133], [6.084, 6.577, 21.42], [4.967, 1.324, 21.706], [1.159, 4.828, 23.232], [2.433, 6.098, 17.309], [8.808, 10.076, 21.223], [7.555, 10.075, 22.806], [10.218, 4.826, 21.707], [8.85, 8.325, 23.18], [3.519, 6.632, 19.024], [1.159, 8.322, 23.233], [0.852, 4.889, 17.963], [4.525, 0.514, 15.284], [2.208, 4.63, 19.34], [4.526, 3.44, 17.417], [10.032, 4.874, 19.588], [1.784, 3.319, 16.836], [8.806, 6.575, 21.224], [0.834, 6.575, 21.412], [6.408, 4.825, 23.231], [3.395, 2.236, 15.018], [1.007, 6.352, 14.287], [4.971, 4.825, 21.702], [6.406, 1.325, 23.233], [3.553, 3.071, 21.219], [3.599, 1.327, 23.182], [4.74, 4.788, 19.583], [8.804, 3.079, 21.222], [10.032, 3.295, 17.68], [6.086, 10.076, 21.414], [1.054, 1.072, 15.53], [6.205, 8.466, 17.208], [1.925, 8.811, 13.243], [6.434, 10.241, 15.495], [0.932, 3.605, 14.278], [10.488, 9.922, 17.73], [3.273, 4.595, 15.104], [7.723, 8.904, 13.702], [4.778, 3.588, 15.634], [10.424, 5.003, 13.966], [2.266, 8.416, 18.678], [0.829, 8.302, 17.6], [7.55, 5.799, 15.546], [7.761, 5.973, 17.328], [4.192, 10.166, 17.096], [0.6, 8.212, 14.248], [10.036, 0.514, 14.836], [6.111, 4.758, 15.781], [9.861, 9.297, 14.871], [10.4, 6.711, 17.7]]}, "run_times": ["melt and quench of 2 cells with the learned potential PET-MAD, 64 runs (164 atoms): 3,128 to 5,920 s each on 4 vCPUs (AMD EPYC).", "r²SCAN relaxation, 128 runs (164 atoms): 128 to 1,549 s each on 16 vCPUs (AMD EPYC, Intel Xeon).", "HSE06 single point, 4 runs (164 atoms): 584 to 747 s each on 16 vCPUs (Intel Xeon)."]}